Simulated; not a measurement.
{"title": "SiH₃CH₃(g) → SiH₂CH₃* + H*, at two bonded surface atoms (bare Ge and bare Ge) on otherwise H-covered Si(110)", "sort": "dissociative adsorption", "process": "epitaxy on Si from the vapour, or its doping, pretreatment or contamination", "equation": "SiH₃CH₃(g) → SiH₂CH₃* + H*", "surface": "H-covered Si(110): unreconstructed. Each dangling bond bears H, except at the reacting site. The site is two bonded surface atoms (Ge and Ge), which are bare. What it costs to uncover a site isn't counted. In the equation, * marks a group on the surface.", "molecules": ["methylsilane"], "series": [{"series": "dissociative adsorption, as the site's atoms change (reaction: SiH₃CH₃(g) → SiH₂CH₃* + H*; crystal: Si; face: (110); cover of the other sites: H; site: two bonded surface atoms)", "what_changes": "the site's atoms", "here": "at two bonded surface atoms (bare Ge and bare Ge)"}, {"series": "dissociative adsorption, as the face changes (reaction: SiH₃CH₃(g) → SiH₂CH₃* + H*; crystal: Si; cover of the other sites: H; site's atoms: Ge and Ge)", "what_changes": "the face", "here": "(110), at two bonded surface atoms (bare Ge and bare Ge)"}, {"series": "dissociative adsorption, as the reaction changes (crystal: Si; face: (110); cover of the other sites: H; at two bonded surface atoms (bare Ge and bare Ge))", "what_changes": "the reaction", "here": "SiH₃CH₃(g) → SiH₂CH₃* + H*"}], "method": {"slab": "The slab has 5 atomic layers, and was built at the bulk's r²SCAN+rVV10 lattice constants. Its lowest layer is held, as is the underside's ending of H. The top's reconstruction and cover were chosen, and weren't tested against others. For this record DFT relaxed all but the 24 held atoms of the slab's 82 (Ge₂Si₅₈H₂₂), in a periodic cell of 11.53 by 10.87 Å at 90° (1.25 nm²) that is 27.5 Å high.", "dft": "Plane-wave PAW DFT in our DFT code, with a cutoff of 510 eV (around which the plane waves fade out), a 2×2 mesh of k-points shifted from Γ by 0.5 and 0.5 of a step, Gaussian smearing of 0.02 eV and a dipole correction. Each gas is one molecule in a box, at the same cutoff. Structures were converged on r²SCAN+rVV10's own forces, to 0.03 eV/Å unless a doubt says otherwise, by our optimiser, in which a learned potential only chooses the next point. Each energy is then a single point with a search for lower electronic states, magnetic ones included. The values in HSE06-D3(BJ), rev-vdW-DF2 and RPBE are such single points on r²SCAN+rVV10's structures, and not those methods' own minima or saddles. RPBE has no dispersion term, so can put a state that dispersion binds, as it does a large adsorbed molecule, far too high.", "search": "Paths were searched with the potential PET-MAD (PET-MAD-S 1.6, learned from r²SCAN without spin), with D3(BJ) added. From 2 choices of reacting atoms it relaxed 112 poses with the bonds half made, tried to climb from 20 of them to saddles, and drove the bonds from 10 other starts, and found 7 paths, repeats included. 3 of the lowest paths were then tried in DFT. The record gives one that runs downhill from the gas if there is one, and otherwise the lowest, preferring those without side reactions. Each saddle has a negative curvature in DFT, and was followed down on both sides. A lower path, or another reaction altogether, may exist. Any barrier between the gas and the path's start wasn't searched for in DFT.", "clusters": "A value “on a cluster” is the slab's in HSE06-D3(BJ), plus the named method's less HSE06-D3(BJ)'s on CH18Ge2Si5, which is cut from each structure around the reacting atoms, with H on its 10 cut bonds. A gas is its own cluster. Those runs are our DFT code's, all-electron and scalar-relativistic, with the functionals in x2c-TZVPPall with added diffuse functions, and with no counterpoise correction. CCSD(T) is on restricted Hartree–Fock orbitals, with a frozen core and frozen natural orbitals, in x2c-TZVPPall, and MP2 adds the step to x2c-QZVPPall with diffuse functions, without extrapolating. Whatever the cluster leaves out, such as most of a molecule's binding by dispersion, stays the hybrid's. As a test of the cut, the change from r²SCAN+rVV10 to HSE06-D3(BJ) in the barrier differs by 0.02 eV between cluster and slab, or 3% of that value.", "zero_point_terms": "They are harmonic, from the vibrations of 16 atoms at and around the reacting bonds, with all the others held. Each is for r²SCAN+rVV10's own states, and needn't suit a method whose value is between others.", "warnings": "The optimiser's points go through the program's interface for dynamics, which can warn of a trajectory's energy whenever the search jumps to an unrelated structure. A real change of electronic state at a given structure shows against its single point, and is then listed as a doubt."}, "known_errors": ["This sort of step missed our check against measurements. Against 3 measured activation energies of hydrides' and HCl's sticking on Si(001) and Ge(001), with zero-point terms added and the lowest of our mechanisms for each, r²SCAN+rVV10 was off by 0.33 eV on average (98% of their mean size), and too low in each. On the same structures the error was 0.26 eV (77%) in HSE06-D3(BJ), 0.21 eV (62%) in rev-vdW-DF2, 0.19 eV (57%) in RPBE. An apparent activation energy of sticking is only a rough measure of the saddle's energy from the gas.", "In 94 random steps of this kind, a second search with two to four times the tries found a path more than 0.1 eV lower, or one with no barrier, in 6, where barriers averaged 1.0 eV. Six slower ones hadn't ended, and neither search can find a mechanism that wasn't among its routes.", "On our structures, mostly of non-metals, VASP's single points repeated 133 of r²SCAN+rVV10's barriers to 0.008 eV on average (1% of their mean size), and 159 reaction energies to 0.012 eV (1%). A finer k-mesh moved such values by under 0.01 eV on average (under 1%), and by 0.17 eV at most.", "Energies are electronic ones, extrapolated to no smearing, with no zero-point, thermal or entropy terms and no spin–orbit coupling. They hold for this slab and coverage, and the slab's size wasn't varied for this case."], "reacting_bonds": {"site_and_mechanism": "SiH₂CH₃ goes to a surface Ge atom and H to the other", "bonds_to_form": ["Si83–Ge2", "H88–Ge5"], "bonds_to_break": ["Si83–H88"]}, "outcome": "One saddle was found on the path.", "values": [{"quantity": "barrier", "definition": "The energy of the saddle less that of the path's start.", "eV": {"r²SCAN+rVV10": 0.68, "CCSD(T) on a cluster": 0.8, "HSE06-D3(BJ)": 0.74, "rev-vdW-DF2": 0.8, "RPBE": 0.79, "ωB97M-V on a cluster": 0.83}, "agreement": "The slab's 3 methods with dispersion span 0.12 eV, or 18% of r²SCAN+rVV10's value.", "zero_point_term_to_add_eV": {"r²SCAN+rVV10": -0.02}}, {"quantity": "saddle's energy from the gas", "definition": "The energy of the saddle less that of the reactants apart. It's negative where the saddle lies below the gas's level.", "eV": {"r²SCAN+rVV10": 0.25, "CCSD(T) on a cluster": 0.36, "HSE06-D3(BJ)": 0.18, "rev-vdW-DF2": 0.4, "RPBE": 0.97, "ωB97M-V on a cluster": 0.33}, "agreement": "The slab's 3 methods with dispersion agree on the sign, and span 0.22 eV, or 88% of r²SCAN+rVV10's value. RPBE, without dispersion, has the same sign as r²SCAN+rVV10.", "zero_point_term_to_add_eV": {"r²SCAN+rVV10": 0.0}}, {"quantity": "reverse barrier", "definition": "The energy of the saddle less that of the path's end.", "eV": {"r²SCAN+rVV10": 2.04, "CCSD(T) on a cluster": 2.25, "HSE06-D3(BJ)": 2.1, "rev-vdW-DF2": 1.87, "RPBE": 1.85, "ωB97M-V on a cluster": 2.2}, "agreement": "The slab's 3 methods with dispersion span 0.23 eV, or 11% of r²SCAN+rVV10's value.", "zero_point_term_to_add_eV": {"r²SCAN+rVV10": -0.05}}, {"quantity": "largest rise", "definition": "Each method's own largest rise from one state to a later one, between the reactants and the products, among the states that it calculated. In r²SCAN+rVV10 it's from the path's start to the saddle.", "eV": {"r²SCAN+rVV10": 0.68, "CCSD(T) on a cluster": 0.8, "HSE06-D3(BJ)": 0.74, "rev-vdW-DF2": 0.8, "RPBE": 0.97, "ωB97M-V on a cluster": 0.83}, "agreement": "The slab's 3 methods with dispersion span 0.12 eV, or 18% of r²SCAN+rVV10's value.", "zero_point_term_to_add_eV": {"r²SCAN+rVV10": -0.02}}, {"quantity": "adsorption energy", "definition": "The energy of the path's start less that of the reactants apart. It's negative where the gas binds, before it reacts. Only places near the reacting sites were searched.", "eV": {"r²SCAN+rVV10": -0.44, "CCSD(T) on a cluster": -0.44, "HSE06-D3(BJ)": -0.56, "rev-vdW-DF2": -0.39, "RPBE": 0.18, "ωB97M-V on a cluster": -0.5}, "agreement": "The slab's 3 methods with dispersion agree on the sign, and span 0.17 eV, or 39% of r²SCAN+rVV10's value. RPBE, without dispersion, has the opposite sign to r²SCAN+rVV10.", "zero_point_term_to_add_eV": {"r²SCAN+rVV10": 0.03}}, {"quantity": "reaction energy", "definition": "The energy of the path's end less that of the reactants apart. It's negative where the step releases energy. The product is the minimum in which this path ends, and may not be the lowest.", "eV": {"r²SCAN+rVV10": -1.79, "CCSD(T) on a cluster": -1.89, "HSE06-D3(BJ)": -1.91, "rev-vdW-DF2": -1.46, "RPBE": -0.88, "ωB97M-V on a cluster": -1.87}, "agreement": "The slab's 3 methods with dispersion agree on the sign, and span 0.45 eV, or 25% of r²SCAN+rVV10's value. RPBE, without dispersion, has the same sign as r²SCAN+rVV10.", "zero_point_term_to_add_eV": {"r²SCAN+rVV10": 0.05}}], "rate_constants": {"about": "log₁₀ of rates in s⁻¹ over one saddle at one site, by harmonic transition-state theory. Each takes its method's energies, and r²SCAN+rVV10's quantum vibrations of the atoms that the zero-point terms cover, with those under 50 cm⁻¹ raised to that. The spread is that of the methods with dispersion. It isn't the whole error, since tunnelling, other paths, anharmonic motion and the other atoms' entropy are left out. None is given where a barrier is too low for the theory, or from a molecule that the method binds by under 3kT. They haven't been checked against measurements, and aren't rates of growth or etching.", "tables": [{"of": "From the gas over the saddle. It's for a free site and an ideal gas at 1 Torr, and holds while adsorbed molecules mostly desorb again. None is given where they would mostly fill the site.", "rates": [{"celsius": 400, "log10_per_second": {"r²SCAN+rVV10": -0.6, "CCSD(T) on a cluster": -1.4, "HSE06-D3(BJ)": -0.1, "rev-vdW-DF2": -1.7, "RPBE": -6.0, "ωB97M-V on a cluster": -1.2}, "spread_in_decades": 1.6}, {"celsius": 600, "log10_per_second": {"r²SCAN+rVV10": 0.0, "CCSD(T) on a cluster": -0.6, "HSE06-D3(BJ)": 0.4, "rev-vdW-DF2": -0.9, "RPBE": -4.1, "ωB97M-V on a cluster": -0.5}, "spread_in_decades": 1.3}, {"celsius": 800, "log10_per_second": {"r²SCAN+rVV10": 0.4, "CCSD(T) on a cluster": -0.1, "HSE06-D3(BJ)": 0.7, "rev-vdW-DF2": -0.3, "RPBE": -3.0, "ωB97M-V on a cluster": 0.0}, "spread_in_decades": 1.0}, {"celsius": 1000, "log10_per_second": {"r²SCAN+rVV10": 0.7, "CCSD(T) on a cluster": 0.3, "HSE06-D3(BJ)": 1.0, "rev-vdW-DF2": 0.1, "RPBE": -2.1, "ωB97M-V on a cluster": 0.4}, "spread_in_decades": 0.9}]}, {"of": "From the path's start over the saddle. The molecule can desorb instead, so this doesn't rank gases by how readily they react.", "rates": [{"celsius": 400, "log10_per_second": {"r²SCAN+rVV10": 7.0, "CCSD(T) on a cluster": 6.1, "HSE06-D3(BJ)": 6.6, "rev-vdW-DF2": 6.1, "RPBE": null, "ωB97M-V on a cluster": 5.9}, "spread_in_decades": 1.1}, {"celsius": 600, "log10_per_second": {"r²SCAN+rVV10": 8.1, "CCSD(T) on a cluster": 7.5, "HSE06-D3(BJ)": 7.8, "rev-vdW-DF2": 7.5, "RPBE": null, "ωB97M-V on a cluster": 7.3}, "spread_in_decades": 0.8}, {"celsius": 800, "log10_per_second": {"r²SCAN+rVV10": 8.8, "CCSD(T) on a cluster": 8.3, "HSE06-D3(BJ)": 8.6, "rev-vdW-DF2": 8.3, "RPBE": null, "ωB97M-V on a cluster": 8.1}, "spread_in_decades": 0.7}, {"celsius": 1000, "log10_per_second": {"r²SCAN+rVV10": 9.3, "CCSD(T) on a cluster": 8.9, "HSE06-D3(BJ)": 9.1, "rev-vdW-DF2": 8.9, "RPBE": null, "ωB97M-V on a cluster": 8.7}, "spread_in_decades": 0.6}]}, {"of": "Backwards from the path's end over the saddle.", "rates": [{"celsius": 400, "log10_per_second": {"r²SCAN+rVV10": -1.9, "CCSD(T) on a cluster": -3.4, "HSE06-D3(BJ)": -2.3, "rev-vdW-DF2": -0.6, "RPBE": -0.5, "ωB97M-V on a cluster": -3.1}, "spread_in_decades": 2.8}, {"celsius": 600, "log10_per_second": {"r²SCAN+rVV10": 1.6, "CCSD(T) on a cluster": 0.4, "HSE06-D3(BJ)": 1.3, "rev-vdW-DF2": 2.6, "RPBE": 2.7, "ωB97M-V on a cluster": 0.6}, "spread_in_decades": 2.2}, {"celsius": 800, "log10_per_second": {"r²SCAN+rVV10": 3.8, "CCSD(T) on a cluster": 2.8, "HSE06-D3(BJ)": 3.5, "rev-vdW-DF2": 4.6, "RPBE": 4.6, "ωB97M-V on a cluster": 3.0}, "spread_in_decades": 1.8}, {"celsius": 1000, "log10_per_second": {"r²SCAN+rVV10": 5.3, "CCSD(T) on a cluster": 4.4, "HSE06-D3(BJ)": 5.0, "rev-vdW-DF2": 5.9, "RPBE": 6.0, "ωB97M-V on a cluster": 4.6}, "spread_in_decades": 1.5}]}]}, "notes": ["HSE06-D3(BJ)'s values, and those on a cluster that build on them, are less sure, since the program warned of the path's start (dispersion reference change)."], "states": {"about": "All of these are r²SCAN+rVV10's, unless a key names another method. An atom's number is its place in the cell, and a bonded neighbour is any atom within about 1.3 times the sum of the covalent radii, which at a saddle can be a mere contact. Energies count from the surface before the step, with any arriving gas far away. An imaginary wavenumber is from DFT's curvature along a direction that the optimiser's model gave, so its size is a lower limit. Stiff vibrations are the harmonic ones above 1300 cm⁻¹, of the atoms around the reacting bonds alone. Bader's charges are left out where their basins were doubtful, and on a slab with covalent bonds between like atoms, where their signs can mislead. Löwdin's are on another scale, and are too positive by the electrons that their orbitals miss, as their mean shows. A slab's gap and edges are those of the whole thin slab at its k-points, surface states and underside included, so they aren't the material's own. Those points omit Γ, so they can overstate even the slab's gap, and serve only to compare states. Where a molecule has no bound empty level, its LUMO is a state of its box. The dipole is the whole cell's, and is positive where its positive end is on top.", "in_order": [{"state": "the surface before the step", "is": "a minimum", "stiff_vibrations_per_cm": [2130, 2158], "bonded_neighbours_Å": {"Ge2": "Ge5 2.40, Si4 2.44, Si14 2.52", "Ge5": "Si3 2.38, Si17 2.38, Ge2 2.40"}, "loewdin_charges_e": {"Ge2": -0.13, "Ge5": 0.16, "mean of all atoms": 0.04}, "gap_eV": {"r²SCAN+rVV10": 1.15, "HSE06-D3(BJ)": 1.58}, "band_edges_from_the_vacuum_eV": {"r²SCAN+rVV10": {"highest_filled": -5.23, "lowest_empty": -4.08}, "HSE06-D3(BJ)": {"highest_filled": -5.43, "lowest_empty": -3.86}}, "dipole_e_Å": -0.05}, {"state": "the arriving gas", "is": "a molecule of SiCH₆", "lengths_Å": {"Si83–H88": 1.48}, "stiff_vibrations_per_cm": [1457, 1458, 2216, 2217, 2221, 3039, 3117, 3118], "bonded_neighbours_Å": {"Si83": "H90 1.48, H89 1.48, H88 1.48, C84 1.87", "H88": "Si83 1.48"}, "loewdin_charges_e": {"Si83": 0.74, "H88": -0.1, "mean of all atoms": 0.04}, "homo_lumo_gap_eV": {"r²SCAN+rVV10": 8.06, "HSE06-D3(BJ)": 8.33}}, {"state": "the path's start", "is": "a minimum", "energy_eV": -0.44, "lengths_Å": {"Si83–Ge2": 4.06, "H88–Ge5": 1.99, "Si83–H88": 1.54}, "bonded_neighbours_Å": {"Ge2": "Ge5 2.43, Si4 2.44, Si14 2.48", "Ge5": "Si3 2.39, Si17 2.39, Ge2 2.43", "Si83": "H90 1.48, H89 1.48, H88 1.54, C84 1.85", "H88": "Si83 1.54"}, "loewdin_charges_e": {"Ge2": -0.21, "Ge5": 0.16, "Si83": 0.81, "H88": -0.1, "mean of all atoms": 0.04}, "gap_eV": {"r²SCAN+rVV10": 1.53, "HSE06-D3(BJ)": 1.95}, "dipole_e_Å": 0.31}, {"state": "the saddle", "is": "a saddle", "energy_eV": 0.25, "lengths_Å": {"Si83–Ge2": 2.89, "H88–Ge5": 1.64, "Si83–H88": 1.85}, "angles_deg": {"H88–Si83–Ge2": 80, "Si83–H88–Ge5": 102}, "imaginary_wavenumber_per_cm": 274, "bonded_neighbours_Å": {"Ge2": "Si4 2.41, Si14 2.43, Si83 2.89, Ge5 2.47", "Ge5": "H88 1.64, Si3 2.39, Si17 2.40, Si83 2.71, Ge2 2.47", "Si83": "H90 1.48, H89 1.49, H88 1.85, C84 1.86, Ge5 2.71, Ge2 2.89", "H88": "Ge5 1.64, Si83 1.85"}, "loewdin_charges_e": {"Ge2": -0.24, "Ge5": 0.05, "Si83": 0.82, "H88": -0.03, "mean of all atoms": 0.04}, "gap_eV": {"r²SCAN+rVV10": 1.64, "HSE06-D3(BJ)": 2.03}, "dipole_e_Å": 0.24}, {"state": "the path's end", "is": "a minimum", "energy_eV": -1.79, "lengths_Å": {"Si83–Ge2": 2.39, "H88–Ge5": 1.54, "Si83–H88": 3.83}, "bonded_neighbours_Å": {"Ge2": "Si4 2.38, Si83 2.39, Si14 2.39, Ge5 2.42", "Ge5": "H88 1.54, Si3 2.38, Si17 2.38, Ge2 2.42", "Si83": "H90 1.48, H89 1.49, C84 1.87, Ge2 2.39", "H88": "Ge5 1.54"}, "loewdin_charges_e": {"Ge2": -0.1, "Ge5": 0.04, "Si83": 0.63, "H88": -0.03, "mean of all atoms": 0.04}, "gap_eV": {"r²SCAN+rVV10": 2.04, "HSE06-D3(BJ)": 2.47}, "dipole_e_Å": 0.13}]}, "structures": {"about": "Positions in Å of the reacting groups and the atoms that hold them, with the vacuum along +z. The slab is periodic in its plane, so two bonded atoms may be printed a cell apart. The minima and saddles are r²SCAN+rVV10's.", "the path's start": "Ge2 3.72 1.05 15.32; Si3 7.71 1.33 14.84; Si4 1.96 2.67 14.88; Ge5 5.60 2.43 14.62; Si14 3.86 0.05 13.06; Si17 5.75 4.12 12.93; Si83 5.88 3.61 17.60; C84 4.18 3.55 18.32; H85 3.63 4.47 18.12; H86 3.61 2.71 17.92; H87 4.25 3.42 19.40; H88 5.80 3.76 16.08; H89 6.66 4.79 18.04; H90 6.66 2.37 17.83", "the saddle": "Ge2 3.73 1.10 15.21; Si3 7.74 1.33 14.84; Si4 1.96 2.70 14.87; Ge5 5.67 2.54 14.69; Si14 3.83 0.01 13.04; Si17 5.76 4.15 12.91; Si83 5.39 2.10 17.35; C84 3.95 2.88 18.23; H85 3.73 3.88 17.85; H86 3.04 2.28 18.15; H87 4.22 2.97 19.28; H88 5.68 3.41 16.07; H89 6.66 2.72 17.83; H90 5.58 0.66 17.61", "the path's end": "Ge2 3.82 1.32 14.97; Si3 7.72 1.35 14.88; Si4 1.90 2.73 14.88; Ge5 5.79 2.74 14.89; Si14 3.84 -0.03 13.00; Si17 5.77 4.11 12.95; Si83 4.01 0.40 17.17; C84 3.04 1.49 18.35; H85 3.35 2.54 18.24; H86 1.97 1.43 18.15; H87 3.22 1.19 19.38; H88 5.80 3.63 16.15; H89 5.46 0.45 17.51; H90 3.57 -1.01 17.27"}, "run_times": ["relaxations with the learned potential PET-MAD and D3(BJ) (82 atoms): 38 s on 8 vCPUs (Intel Xeon).", "search for the step's paths with the learned potential PET-MAD and D3(BJ) (90 atoms): 2,200 s on 16 vCPUs (AMD EPYC).", "r²SCAN+rVV10 relaxation in our DFT code, with the learned potential PET-MAD choosing the steps, 4 runs (82 to 90 atoms): 61 to 98 s each on 16 vCPUs (AMD EPYC).", "r²SCAN+rVV10 single point in our DFT code, with a search for lower electronic states, 7 runs (82 to 90 atoms): 72 to 132 s each on 16 vCPUs (AMD EPYC, Intel Xeon).", "r²SCAN+rVV10 relaxation of a molecule in our DFT code, with the learned potential PET-MAD choosing the steps (8 atoms): 19 s on 8 vCPUs (AMD EPYC).", "r²SCAN+rVV10 single point of a molecule in our DFT code, with a search for lower electronic states (8 atoms): 18 s on 8 vCPUs (AMD EPYC).", "r²SCAN+rVV10 search for saddles and their ends in our DFT code, with the learned potential PET-MAD choosing the steps (90 atoms): 695 s on 16 vCPUs (AMD EPYC).", "rev-vdW-DF2 single point of a molecule in our DFT code, with a search for lower electronic states (8 atoms): 14 s on 8 vCPUs (AMD EPYC).", "RPBE single point of a molecule in our DFT code, with a search for lower electronic states (8 atoms): 9 s on 8 vCPUs (AMD EPYC).", "HSE06-D3(BJ) single point of a molecule in our DFT code, with a search for lower electronic states (8 atoms): 14 s on 8 vCPUs (AMD EPYC).", "rev-vdW-DF2 single point in our DFT code, with a search for lower electronic states (82 atoms): 45 s on 16 vCPUs (AMD EPYC).", "RPBE single point in our DFT code, with a search for lower electronic states (82 atoms): 50 s on 16 vCPUs (Intel Xeon).", "HSE06-D3(BJ) single point in our DFT code, with a search for lower electronic states (82 atoms): 18 s on one H200.", "rev-vdW-DF2 single points on 3 structures in our DFT code, with a search for lower electronic states (90 atoms): 195 s on 16 vCPUs (AMD EPYC).", "RPBE single points on 3 structures in our DFT code, with a search for lower electronic states (90 atoms): 141 s on 16 vCPUs (AMD EPYC).", "HSE06-D3(BJ) single points on 3 structures in our DFT code, with a search for lower electronic states (90 atoms): 62 s on one H200.", "r²SCAN+rVV10 force constants by finite differences in our DFT code, 4 runs (82 to 90 atoms): 710 to 1,128 s each on 16 vCPUs (AMD EPYC, Intel Xeon).", "r²SCAN+rVV10 force constants by finite differences in our DFT code (8 atoms): 98 s on 8 vCPUs (AMD EPYC).", "single points of a molecule or a capped cluster in HSE06-D3(BJ), ωB97M-V, r²SCAN+rVV10, in a triple-zeta basis, in our DFT code, 5 runs (8 to 26 atoms): 5 to 41 s each on 8 vCPUs (AMD EPYC).", "CCSD(T) of a molecule or a capped cluster in a triple-zeta basis, with MP2 in a quadruple-zeta one, in our DFT code (18 atoms): 68 s on 16 vCPUs (AMD EPYC).", "CCSD(T) of a molecule or a capped cluster in a triple-zeta basis, with MP2 in a quadruple-zeta one, in our DFT code (8 atoms): 9 s on 8 vCPUs (AMD EPYC).", "CCSD(T) of a molecule or a capped cluster in a triple-zeta basis, with MP2 in a quadruple-zeta one, in our DFT code, 3 runs (26 atoms): 124 to 292 s each on 32 vCPUs (AMD EPYC, Intel Xeon)."]}